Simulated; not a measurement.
{"formula": "BaZn(BO3)F", "space_group": "P-6", "property": "point defect", "of": {"defect": "Cl on O's site"}, "method": {"name": "HSE06 supercell at one k-point, with the atoms held where r²SCAN left them after a search in PBEsol, and corrected for its size", "program": "VASP 6.6.1, with our DFT code for the band gap and the permittivities, and pydefect 0.10.1 for the correction"}, "notes": ["Charges from +1 to −1 were calculated, in a supercell of 56 atoms whose images lie 10.0 Å apart. There, at one mean-value k-point, away from Γ, VASP relaxed twelve defect structures with PBEsol, and then, with r²SCAN, the best at each charge that the defect held. A relaxation stops, often at its first step in the second functional, once it is predicted to gain under 4 meV more in the first or 8 meV in the second, and that gain is counted. One that runs out of steps may have up to 50 meV left. The size correction (after Kumagai and Oba) uses a static permittivity of 8.9 to 11.7 by axis.", "Only the nearest neighbours are listed, so longer bonds may be left out.", "The remaining notes are on the crystal's structure and ground state.", "The gap in r²SCAN is typically 20 to 30% too narrow, by our tests."], "caution": "Some of these results are doubtful; see the notes after them.", "values": {"host_band_gap_eV": 5.47, "stable_charges": [1, 0, -1], "transition_levels": [{"charges": "+1/0", "above_valence_band_eV": 4.78, "below_conduction_band_eV": 0.69}, {"charges": "0/-1", "above_valence_band_eV": 4.85, "below_conduction_band_eV": 0.63}]}, "structure": {"cell": {"a": 5.062, "c": 4.294}, "sites": [["Ba", "1a", 0, 0, 0], ["Zn", "1d", "1/3", "2/3", 0.5], ["B", "1f", "2/3", "1/3", 0.5], ["O", "3k", 0.3837, 0.074, 0.5], ["F", "1c", "1/3", "2/3", 0]], "relaxed_in": "r²SCAN", "starting_structure": "a measured one from the Crystallography Open Database"}, "ground_state": {"method": "r²SCAN", "program": "our DFT code", "energy_above_hull_meV_per_atom": 8, "magnetic_order": "none"}, "notes_on_the_results": {"notes": ["VASP then ran HSE06 on three of the defect's structures and on the perfect cell, with the atoms held. Those are the states that were stable in r²SCAN or might become so, and the hybrid hasn't tested any other charge. The valence-band top is the perfect cell's highest level, moved by r²SCAN's step from its k-point to the true top, and the gap of 5.5 eV is HSE06's by our DFT code.", "As the Fermi level rises through the gap, the defect's charge goes from +1 to 0, then −1. (+1/0) lies 4.78 eV above the valence-band top and 0.69 eV below the conduction-band bottom. (0/−1) lies 4.85 eV above the valence-band top and 0.63 eV below the conduction-band bottom.", "Counting from the valence-band top, the study from r²SCAN's energies, in the same gap, has (+1/0) at 4.62 eV; (0/−1) at 4.86 eV.", "At a charge of +1, it has 1 B at 1.90 Å and 1 Zn at 2.35 Å, where O had 1 B at 1.38 Å and 1 Zn at 1.95 Å, and lies 0.6 Å off the site. At a charge of 0, with one unpaired electron and 53% of the atoms' spin on one B, it has 1 Zn at 2.26 Å, 1 B at 2.30 Å and 1 Ba at 2.86 Å, where O had 1 B at 1.38 Å, 1 Zn at 1.95 Å and 1 Ba at 2.79 Å, and lies 0.9 Å off the site, and 2 F atoms have moved 0.6 to 0.8 Å away from the defect's site. At a charge of −1, it has 1 Zn at 2.24 Å, 1 B at 2.58 Å and 2 Ba at 2.82 to 3.22 Å, where O had 1 B at 1.38 Å, 1 Zn at 1.95 Å and 1 Ba at 2.79 Å, and lies 1.1 Å off the site, and one F atom has moved 0.9 Å away from the defect's site.", "The charge 0 is stable by only 0.03 eV, which is within this method's error, so it may not be stable at all. HSE06 often makes so wide a gap too narrow, by a few tenths of an eV or, in the widest, by over 2 eV, so levels may lie further from one edge or both than is given, and one just inside the true gap may be missed."], "on_the_method": {"known_error": "Twenty donors' levels were 0.13 eV from measured ones on average, but the eight deeper than 0.1 eV were 0.3 off and the worst 1.2."}}, "run_times": {"this_property": ["Our DFT code, r²SCAN single point (7 atoms, 150 k-points): 5 s on 4 vCPUs (Intel Xeon 6975P-C).", "Our DFT code, HSE06 single point with band energies (7 atoms, 80 k-points, bands at 3 k-points): 20 s on 16 vCPUs (AMD EPYC).", "Our DFT code, r²SCAN single point with band energies (7 atoms, 252 k-points, bands at 4 k-points): 7 s on 4 vCPUs (AMD EPYC).", "Our DFT code, r²SCAN DFPT Γ-point phonons, permittivity and Born charges with their ground state (7 atoms, 150 k-points, further k-points of its own for the field's response): 10 s on 16 vCPUs (AMD EPYC).", "pydefect, finite-size charge corrections, 12 runs: 2 to 3 s each on 4 vCPUs, summing to 29 s.", "Its runs, timed or not, include those on the perfect crystal, and the semilocal search for the defect's structures."]}}